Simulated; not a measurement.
{"formula": "Y3Mg2Ga", "space_group": "P-3m1", "property": "magnetic ground state among collinear orders", "method": {"name": "r²SCAN", "program": "dft", "known_error": "On metals with no moment on V to Ni or in an f shell in our tests, it told rightly whether a magnet has a net moment or is an antiferromagnet in 4 of 7, gave moments to 7 of 18 that have no magnetic order, and made weak magnets' moments several times too large. Its competing phases and elements may have used any of our builds. Put on one zero, their energies agreed within 0.13 meV per atom in nine of ten, but about one magnetic run in fifty ended in another state."}, "values": {"magnetic_order": "none", "kind_of_order_is_decided_in_this_method": true, "net_moment_μB_per_formula_unit": 0.0}, "structure": {"cell": {"a": 5.245, "c": 6.453}, "sites": [["Y", "1a", 0, 0, 0], ["Y", "2d", "1/3", "2/3", 0.3475], ["Mg", "2d", "1/3", "2/3", 0.8537], ["Ga", "1b", 0, 0, 0.5]], "relaxed_in": "r²SCAN", "starting_structure": "a calculated one from the Alexandria database"}, "ground_state": {"method": "r²SCAN", "program": "dft", "energy_above_hull_meV_per_atom": 44}, "notes_on_the_results": {"notes": ["No lower state came from starting with parallel or opposed spins."]}}